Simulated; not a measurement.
{"fragment": "Rh(CH3C(O)CHC(CH2)O)(acac)", "formula": "RhC10H13O4", "covered_by": "I*, 4 in the cell, or 2.5 a nm²", "abbreviations": {"acac": "acetylacetonate, C5H7O2"}, "face": "Rh(111)", "about": "Part of a network of reactions for the thermal atomic layer deposition of Rh on itself. The slab was cut from the crystal at rev-vdW-DF2's lattice (a = 3.811 Å), and is 6.6 Å thick, with its lowest 50% of atoms held. In rev-vdW-DF2's tests of this slab with Cl, CO and an adatom, a finer k-mesh than the energies' moved an energy of adsorption by up to 0.01 eV (0.6%), a wider cell (where the site was the same) by 0.04 eV (2.1%), and more held layers by 0.06 eV (3.0%), where the percentages are of those energies' mean size. The clean slab has no moment in rev-vdW-DF2, but r²SCAN+rVV10 has a magnetic state that is 3 meV an atom lower, which isn't used.", "method": "Plane-wave PAW DFT in our DFT code. rev-vdW-DF2 made the structures and vibrations, from starts that learned potentials proposed, and r²SCAN+rVV10, optB88-vdW and RPBE are single points on those structures. optB88-vdW is close kin to rev-vdW-DF2, so their agreement shows little. RPBE has no dispersion, so it binds large fragments too weakly, to the slab and to each other. A star marks what is adsorbed. Energies are electronic, with no zero-point energy unless they say so. PET-MAD ran with D3 dispersion. The slab is Rh100, with its lowest 50 atoms held, in a cell of 1.57 nm² by 25 Å, with a dipole correction. Its k-mesh is 2×2 shifted for structures and 3×3 for energies, which are extrapolated from a Gaussian smearing of 0.2 eV. Each energy had a search for lower electronic states. rev-vdW-DF2's also tested for a magnet, and the other methods have spin only where it found one. In a bond or a structure the slab's atoms are marked (s) and the layer's (l), and z is from the slab's highest atom under the layer alone. Atoms count as bonded within 1.22 times the sum of their covalent radii plus 0.1 Å, and hollows of different stacking aren't told apart. Wavenumbers are with the slab held still, so by the reduced mass the stretch of a bond to one of its atoms is too low, by up to about half where that atom is much the lighter. The layer is held still too, so the stretch of a heavy atom's bond to one of its light atoms can be several times too low. The layer's copies are spectators, and whatever the equation names is added to them. Every structure has that same count, which stay whole on the slab but are arranged anew, and its energy is taken against the layer alone, as its own search arranged it, which needn't be the lowest way. What is added can squeeze the spectators into the rest of a small cell, which can cost more than on a wide face at this coverage. Only a metal atom that is added, bare or in a complex, may bond to spectators, and not if one of its ligands is their like. Any other bond to one counts as another species, and so as another step. Whether such a layer would form, or last at a process's temperature, isn't tested here.", "the_layer_alone_in_rev-vdW-DF2": {"copies_by_their_bonds": {"I to 3 Rh": 4}}, "known_errors": ["Against 9 binding energies of H, O and small molecules on Ru, Rh and Ir, derived from measurements, the mean absolute error was 0.33 eV (29% of the mean size) in rev-vdW-DF2, 0.49 (43%) in r²SCAN+rVV10, 0.33 (29%) in optB88-vdW and 0.29 (25%) in RPBE. In rev-vdW-DF2, all of them were too strong. RPBE's error is mostly that of NH₃ and two alkanes, which it binds too weakly or not at all. In rev-vdW-DF2, 7 differences between them of over 0.2 eV (0.61 on average) were 25% off, and 100% had the right sign. So rev-vdW-DF2 missed our pass mark (0.2 eV and 25%, with differences under 50% off and 85% right in sign). Trends between faces are barely tested. No measured case had a halogen, a precursor or a large ligand, or was on Mo or a compound.", "In all 26 whole reactions that were checked against tabulated enthalpies (of metal halides, carbonyls and RuO₄), all four methods put the way from the gaseous precursor to the film too far uphill, by a mean 1.6 to 1.9 eV a molecule (47% to 57% of the mean size). Their spread doesn't show this error, and how it's shared among the steps is unknown.", "That check is of clean faces. Among spectators only two values were checked, water's binding among O on Ru and CO's barrier to burning among O on Rh (with 0.44 of a layer, against the measured 0.5), and the mean absolute error was 0.18 eV (20% of the mean size) in rev-vdW-DF2, 0.33 (37%) in r²SCAN+rVV10, 0.18 (21%) in optB88-vdW and 0.27 (30%) in RPBE. These are too few for a pass.", "A lower arrangement may exist. A fragment that is no step's reactant has seldom had such a start.", "Of 161 random states and tops on covered faces, a search twice as long from another seed found one lower by over 0.1 eV for 29 (18%), by 1.12 eV at most, and only a higher one for 25. It found one for 1 of the 2 that had none.", "In 14 random cases with no spin in the narrower cells, VASP's r²SCAN+rVV10 gave the saddles' heights over their two ends within 0.008 eV of this program's on average (1.0% of their mean size), and 0.04 eV at worst."], "search": "The learned potential PET-MAD relaxed 73 starts, and then 32 changes to the lowest. Some were set aside, as it broke up (2 starts). Another learned potential relaxed the lowest again. DFT relaxed 4 of the proposed structures.", "reaction": "Rh(solid) + 10 CH4(g) + 4 H2O(g) → Rh(CH3C(O)CHC(CH2)O)(acac)* + 17.5 H2(g)", "its_energy_eV": {"covered": {"rev-vdW-DF2": 9.25, "r²SCAN+rVV10": 9.82, "optB88-vdW": 8.75, "RPBE": 14.85, "range": "6.10 eV, 57% of their mean size (1.07 eV without RPBE)", "signs": "agree"}, "clean": {"rev-vdW-DF2": 8.95, "r²SCAN+rVV10": 9.51, "optB88-vdW": 8.58, "RPBE": 14.21}}, "rise_from_the_clean_face_eV": {"rev-vdW-DF2": 0.29, "r²SCAN+rVV10": 0.31, "optB88-vdW": 0.17, "RPBE": 0.64, "range": "0.47 eV, 133% of their mean size (0.14 eV without RPBE)", "signs": "agree"}, "in_rev-vdW-DF2": {"bonded": "Rh to 2 Rh; C to 1 Rh (×4); O to 1 Rh (×2)", "bonded_on_the_clean_face": "Rh to 3 Rh; C to 1 Rh (×6); O to 1 Rh (×3)", "bonds_to_the_slab_Å": {"Rh1–Rh(s)": [2.65, 2.87], "C2–Rh(s)": [2.14], "O6–Rh(s)": [2.29], "C7–Rh(s)": [2.22], "C19–Rh(s)": [2.21], "O20–Rh(s)": [2.23], "C21–Rh(s)": [2.2]}, "own_bonds_Å": {"C2–C5": 1.44, "Rh1–O6": 2.02, "C5–O6": 1.32, "C5–C7": 1.46, "C7–C9": 1.44, "C9–C10": 1.5, "Rh1–O14": 2.03, "C9–O14": 1.28, "C15–C19": 1.51, "Rh1–O20": 2.04, "C19–O20": 1.36, "C19–C21": 1.44, "C21–C23": 1.45, "C23–C24": 1.5, "Rh1–O28": 1.99, "C23–O28": 1.28}, "bader_charge_e": -0.52, "bader_charges_e": {"Rh1": 0.87, "C2": -0.1, "C5": 0.62, "O6": -1.06, "C7": -0.1, "C9": 0.76, "C10": 0.01, "O14": -1.07, "C15": 0.02, "C19": 0.52, "O20": -1.0, "C21": -0.1, "C23": 0.75, "C24": 0.01, "O28": -1.06}, "work_function_eV": {"the_layer_alone": 4.67, "with_it": 4.13}, "wavenumbers_cm-1": "60 65 91 95 111 122 125 130 137 147 168 181 198 223 237 242 253 262 274 293 308 320 329 377 391 415 440 441 473 519 566 576 610 625 672 672 723 797 818 856 887 900 910 933 966 982 984 993 1002 1003 1006 1124 1154 1197 1239 1255 1310 1336 1337 1341 1380 1383 1392 1402 1406 1416 1417 1423 1432 1447 1461 2876 2919 2925 2929 2993 2998 3009 3017 3029 3034 3039 3045 3091", "to_the_nearest_spectators_Å": ["H22–I(l) 3.05", "H3–I(l) 3.13", "H4–I(l) 3.25"], "structure_Å": "Rh1 0.00 0.00 2.33; C2 2.25 3.68 2.20; H3 2.09 4.69 2.56; H4 3.17 3.21 2.54; C5 1.10 2.81 2.21; O6 1.34 1.51 2.19; C7 -0.25 3.36 2.28; H8 -0.29 4.41 2.58; C9 -1.40 2.60 2.71; C10 -2.59 3.34 3.25; H11 -2.55 3.31 4.35; H12 -2.60 4.39 2.91; H13 -3.52 2.85 2.93; O14 -1.48 1.32 2.77; C15 2.72 -3.23 2.85; H16 3.65 -2.88 2.35; H17 2.77 -2.91 3.90; H18 2.67 -4.32 2.80; C19 1.50 -2.59 2.22; O20 1.60 -1.24 2.14; C21 0.24 -3.28 2.34; H22 0.33 -4.33 2.64; C23 -1.02 -2.70 2.76; C24 -2.07 -3.60 3.36; H25 -3.06 -3.15 3.26; H26 -2.07 -4.59 2.89; H27 -1.85 -3.72 4.43; O28 -1.24 -1.45 2.88; Rh(s) 0.92 1.30 -0.05; Rh(s) -0.48 -0.99 -0.08; Rh(s) 2.25 3.68 0.06; Rh(s) -0.49 3.63 0.10; Rh(s) 0.88 -3.34 0.23; Rh(s) 2.21 -1.03 0.01; I(l) -0.39 -7.26 2.21; I(l) 0.80 7.52 2.18; I(l) 4.90 0.49 2.15"}, "run_times": ["a search for a fragment's layers with the learned potential PET-MAD (120 atoms): 3,803 s on 16 vCPUs (Intel Xeon).", "anneals by molecular dynamics, and relaxations with a learned potential, and not DFT (104 atoms): 115 s on one shared H100.", "relaxations with a learned potential, and not DFT, 2 runs (104 to 132 atoms): 1 to 2 s each on one shared H100.", "rev-vdW-DF2 relaxation of a slab in our DFT code, 8 runs (104 to 132 atoms): 93 to 824 s each on 16 vCPUs (AMD EPYC, Intel Xeon).", "rev-vdW-DF2 single point on a slab in our DFT code, with a search for lower electronic states, 4 runs (104 to 132 atoms): 63 to 2,181 s each on 16 vCPUs (AMD EPYC, Intel Xeon).", "a search for a fragment's poses with the learned potential PET-MAD (128 atoms): 580 s on 16 vCPUs (AMD EPYC).", "a search for a fragment's poses among spectators with the learned potential PET-MAD (132 atoms): 980 s on 16 vCPUs (AMD EPYC).", "r²SCAN+rVV10 single point on a slab in our DFT code, with a search for lower electronic states, 2 runs (104 to 132 atoms): 342 to 464 s each on 16 vCPUs (AMD EPYC).", "optB88-vdW single point on a slab in our DFT code, with a search for lower electronic states, 2 runs (104 to 132 atoms): 103 to 151 s each on 16 vCPUs (AMD EPYC).", "RPBE single point on a slab in our DFT code, with a search for lower electronic states, 2 runs (104 to 132 atoms): 90 to 103 s each on 16 vCPUs (AMD EPYC).", "rev-vdW-DF2 force constants of an adsorbate by finite differences in our DFT code, 5 runs (132 atoms): 1,188 to 4,264 s each on 16 vCPUs (AMD EPYC, Intel Xeon)."]}